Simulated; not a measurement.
{"formula": "LaYAg2", "space_group": "P4/mmm", "property": "orbital make-up of the electronic states", "method": {"name": "r²SCAN, with Löwdin's projections of the states", "program": "our DFT code", "known_error": "In our tests on 61 crystals, our DFT code and VASP agreed within 0.05 eV on a centre and 1 point on a share nine times in ten, but another choice of orbitals often changes a share by 10 to 60% of itself, and typically moves a centre by 0.1 eV, or by 0.3 for an early metal's d and 0.7 for a metal's p."}, "notes": ["Our DFT code projects the states on free atoms' orbitals, made orthogonal by Löwdin's method, and our own script averages over energy, so counts and shares are approximate.", "A shell's centre is the mean energy of the middle 80% of its filled states, over all its element's atoms, and its marks are the means around their 10% and 90% points. Its count includes its share of the bonds, so a formally empty shell has one too.", "Energies are from the Fermi level, and states are counted down to −12 eV, or −17 for La 5d and Y 4d. A shell may have gaps between its marks, so its centre is a mean and needn't be a level. Weight in a distant band can pull a mark far out, and the centre too.", "Densities of states are of both spins, and are converged to about 5%, except beside narrow peaks and in dips. Those at the Fermi level are averaged over about 0.1 eV, so beside a steep edge they take in its tail.", "The rest of the states lies in shells that aren't named, such as most elements' outer s, or in no orbital, as between the atoms. Most metals' empty p shells aren't projected on, so their neighbours' counts and shares take in part of that weight.", "The d shells of La and Y are wide enough to take in part of the neighbours' states, so their weight in the filled states and at the Fermi level can be too high.", "The f shell of La is empty in the free atom, so its count is mixed in from other states, and its weight in the filled states and at the Fermi level depends much on the projection."], "caution": "The crystal's structure or ground state is in some doubt; see the notes after the results.", "structure": {"cell": {"a": 5.282, "c": 3.694}, "sites": [["La", "1a", 0, 0, 0], ["Y", "1c", 0.5, 0.5, 0], ["Ag", "2e", 0, 0.5, 0.5]], "relaxed_in": "r²SCAN", "starting_structure": "a calculated one from the Alexandria database"}, "values": {"filled_shells": {"La 5d": {"electrons_per_atom": 2.4, "centre_eV": -1.94, "lower_mark_eV": -5.2, "upper_mark_eV": -0.2}, "La 4f": {"electrons_per_atom": 0.2, "centre_eV": -1.61, "lower_mark_eV": -5.2, "upper_mark_eV": -0.1}, "Y 4d": {"electrons_per_atom": 2.0, "centre_eV": -1.65, "lower_mark_eV": -4.9, "upper_mark_eV": -0.2}, "Ag 4d": {"electrons_per_atom": 9.7, "centre_eV": -5.13, "lower_mark_eV": -5.4, "upper_mark_eV": -4.7}}, "states_at_the_fermi_level_per_eV_per_atom": 0.65, "mean_states_per_eV_per_atom_in_ranges_from_the_fermi_level": {"−1.5 to 0 eV": 0.61, "−0.3 to 0 eV": 0.72, "0 to 0.3 eV": 0.74, "0 to 1.5 eV": 1.06}, "shares_at_the_fermi_level_percent": {"La 5d": 37, "Y 4d": 31, "Ag 4d": 5, "La 4f": 4, "the rest": 23}, "states_at_the_fermi_level_per_eV_per_atom_of_its_element": {"La 5d": 0.96, "La 4f": 0.11, "Y 4d": 0.8, "Ag 4d": 0.061}}, "ground_state": {"method": "r²SCAN", "program": "our DFT code", "energy_above_hull_meV_per_atom": 22, "magnetic_order": "none"}, "notes_on_the_results": {"notes": ["Within 1.5 eV of the Fermi level the density of states, per eV and atom and averaged over about 0.1 eV, is highest (1.73) at +1.30 eV. Within 1.5 eV of the Fermi level it is lowest (0.23) at the lower end of that range.", "The remaining notes are on the crystal's structure and ground state.", "Another structure of this formula, one from Alexandria in space group P4/mmm too but with its atoms arranged differently, lies 15 meV per atom below the crystal."]}, "run_times": {"this_property": ["Our DFT code, r²SCAN single point with density of states (4 atoms, 490 k-points, 3,042-point k-mesh for the density of states): 24 s on 4 vCPUs (Intel Xeon)."]}}